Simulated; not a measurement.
{"material": "amorphous Ge₁₅P₆Te₇₉", "family": "selector and phase-change alloys", "design": {"base": "Te", "second": "Ge", "second_percent": 15, "third": "P", "third_percent": 6, "fourth": null, "fourth_percent": 0}, "nominal_atomic_percent": {"Ge": 15.0, "P": 6.0, "Te": 79.0}, "method": "One cell of this glass, which learned potentials quenched from the melt and DFT then relaxed. One cell's values scatter about the glass's. The melts were cooled under a load, which was chosen to bring six trial glasses near their measured densities. So fast a quench leaves more disorder than a real glass has, and the composition may really crystallise or unmix. VASP then calculated the cells in r²SCAN+rVV10 at one k-point, without spin. A cell counts as relaxed if no force is over 0.15 eV/Å. A learned potential proposes how the ions follow a strain or a field, and directions in which it slides are pinned. That can leave one cell's modulus a fifth too high. The moduli are Voigt's averages, an upper bound. Neighbours are counted within 0.4 Å of the sum of their covalent radii but not across four-membered rings, and their means are over the atoms. The mean bond length averages each kind of bond's median. The formation energy is from the elements' crystals and molecules, whose runs had their own cutoff and k-meshes, with no correction. The electrons' responses are plain r²SCAN's. The spectrum is of independent electrons on a finer mesh, with the empty bands raised by HSE06's shift. Tauc's line is fitted where α is 100,000 to 400,000 per cm. The index is at 1550 nm, from that spectrum alone. The index leaves out the defects' absorption, below the Tauc gap or under 0.25 eV in r²SCAN. A nearly gapless cell's index can be a fifth from the others'.", "check_against_measurements": {"summary": "Against measurements on chalcogenide films and glasses, this method's mean error, and its root-mean-square error in a change, were: density 3% low and 4% (32 cases, and 1 with no value); Young's modulus 14% low and 20% (32 cases); index 7% high and 11% (18 cases); dielectric constant κ 4% high and 24% (8 cases, and 2 with no value); Tauc gap 22% low and 29% (27 cases). Over amorphous materials of all sorts, they were 1% high and 2% for 50 bond lengths, and 1% high and 13% for 53 coordination numbers. Between like materials the Tauc gap did no better than predicting no change. There were too few cases to judge dielectric constant κ. No formation energy or thermal conductivity was compared.", "properties": {"density": {"bar": "met", "least_change_taken_as_resolved": "10%"}, "Young's modulus": {"bar": "missed, with an error in a change of 20%, against a bar of 13% and 44% for predicting no change", "least_change_taken_as_resolved": "22%"}, "refractive index": {"bar": "missed, with an error in a change of 11%, against a bar of 3.5% and 22% for predicting no change", "least_change_taken_as_resolved": "13%"}, "mean bond length": {"bar": "missed, with an error in a change of 2.7% among films, against a bar of 2% and 22% for predicting no change", "least_change_taken_as_resolved": "4%"}, "mean coordination number": {"bar": "missed, with an error in a change of 13% (15% among films), against a bar of 10% and 69% for predicting no change", "least_change_taken_as_resolved": "17%"}}, "failed": {"Tauc gap, between like materials": "an error in a change of 29%, against a bar of 9% and 24% for predicting no change"}}, "atoms_in_the_cell": {"Ge": 15, "P": 6, "Te": 79}, "density_g_per_cm3": 5.396, "youngs_modulus_gpa": 18.428, "mean_coordination": 2.5, "mean_bond_length_angstrom": 2.702, "formation_energy_ev_per_atom": 0.102, "bulk_modulus_gpa": 15.227, "shear_modulus_gpa": 7.097, "failures": [], "structure_from_the_learned_potential": {"cubic_cell_side_angstrom": 15.091, "positions_angstrom": {"Ge": [[6.308, 4.323, 2.187], [10.046, 1.483, 7.622], [11.515, 11.277, 8.844], [3.229, 12.628, 10.696], [1.226, 0.84, 8.363], [6.075, 9.101, 4.043], [7.527, 10.91, 14.425], [2.95, 2.937, 2.795], [2.484, 9.186, 12.184], [13.294, 14.232, 5.616], [10.768, 0.953, 1.473], [10.274, 8.913, 11.694], [14.783, 4.162, 10.148], [8.557, 7.321, 5.911], [0.576, 10.613, 8.229]], "P": [[1.65, 12.639, 7.359], [2.079, 14.693, 5.031], [0.518, 14.349, 6.553], [6.763, 6.912, 4.458], [3.064, 12.766, 5.656], [0.888, 13.969, 3.294]], "Te": [[2.728, 7.766, 14.367], [7.675, 12.17, 12.111], [9.453, 13.813, 1.526], [4.766, 14.747, 10.686], [6.134, 12.591, 0.828], [10.568, 13.532, 4.108], [7.623, 8.879, 11.264], [8.615, 4.89, 6.877], [0.421, 5.024, 0.71], [5.921, 6.267, 8.114], [1.79, 3.519, 5.082], [9.903, 2.643, 3.273], [9.057, 0.624, 5.084], [11.456, 5.168, 9.4], [5.296, 13.486, 6.657], [1.397, 1.998, 0.945], [2.422, 7.49, 4.511], [13.928, 10.057, 14.156], [9.314, 11.894, 7.671], [4.751, 2.736, 13.583], [0.001, 5.397, 3.429], [8.984, 5.504, 13.471], [13.595, 1.564, 4.371], [11.078, 10.972, 13.175], [6.216, 13.12, 4.055], [14.32, 1.283, 12.341], [0.761, 13.274, 10.099], [11.098, 14.867, 12.553], [11.49, 8.76, 9.432], [9.683, 9.934, 0.437], [10.486, 2.095, 14.228], [1.225, 5.204, 8.161], [13.289, 0.451, 1.881], [10.488, 8.884, 5.152], [0.962, 5.722, 12.075], [13.192, 11.252, 3.016], [6.251, 3.078, 4.49], [6.929, 2.118, 8.554], [4.805, 1.129, 3.068], [14.209, 2.452, 7.713], [11.417, 4.41, 6.688], [11.329, 6.728, 12.637], [3.395, 1.917, 6.949], [8.479, 14.472, 8.542], [13.332, 11.325, 6.976], [1.062, 9.269, 0.837], [0.355, 8.832, 5.896], [7.544, 5.753, 10.985], [12.394, 7.118, 4.092], [0.808, 11.503, 3.776], [12.496, 0.18, 8.015], [2.949, 11.599, 13.056], [10.863, 2.77, 10.565], [4.122, 10.986, 8.935], [5.091, 8.726, 1.634], [4.108, 9.452, 5.675], [8.332, 14.565, 13.306], [11.132, 4.994, 1.127], [13.92, 6.707, 6.917], [7.345, 8.644, 7.775], [3.886, 5.219, 1.905], [1.58, 2.399, 11.109], [0.42, 13.947, 12.881], [3.758, 5.695, 11.691], [7.928, 10.938, 4.247], [0.116, 8.319, 11.355], [13.154, 3.731, 14.743], [7.946, 2.861, 10.968], [7.065, 2.998, 0.016], [4.036, 8.358, 10.25], [6.285, 8.725, 13.78], [4.823, 15.021, 13.457], [13.551, 12.401, 0.552], [12.202, 7.528, 1.329], [12.37, 12.549, 10.915], [7.881, 6.423, 2.263], [3.684, 3.808, 9.095], [3.773, 11.127, 1.438], [2.496, 14.384, 1.395]]}}, "structure_relaxed_by_dft": {"cubic_cell_side_angstrom": 15.175, "positions_angstrom": {"Ge": [[6.504, 4.272, 2.183], [9.534, 1.477, 7.43], [11.653, 11.337, 8.966], [3.306, 12.838, 10.83], [0.986, 0.952, 8.389], [6.269, 9.162, 3.925], [7.5, 10.816, 14.682], [2.98, 3.047, 2.522], [2.345, 9.448, 12.38], [13.373, 14.114, 5.8], [10.81, 0.881, 1.446], [10.314, 8.803, 11.824], [14.64, 4.366, 10.039], [8.827, 7.362, 5.644], [0.602, 10.498, 8.08]], "P": [[1.642, 12.678, 7.63], [2.106, 14.688, 5.262], [0.493, 14.318, 6.714], [6.925, 6.975, 4.32], [3.057, 12.759, 5.912], [1.002, 14.186, 3.426]], "Te": [[2.26, 7.856, 14.52], [7.749, 11.97, 12.303], [9.543, 13.803, 1.67], [4.853, 14.963, 10.814], [6.149, 12.535, 0.98], [10.175, 13.891, 4.401], [7.627, 8.708, 11.515], [9.239, 4.807, 5.84], [0.518, 4.751, 0.316], [6.173, 6.265, 8.145], [1.547, 4.001, 4.503], [9.857, 2.699, 3.111], [8.417, 0.859, 4.821], [11.158, 5.271, 9.526], [5.305, 13.531, 6.848], [1.402, 1.925, 0.773], [3.914, 7.136, 6.587], [13.898, 10.07, 14.81], [9.573, 12.097, 7.632], [4.893, 2.314, 14.353], [0.654, 6.059, 2.843], [8.996, 5.359, 13.696], [13.574, 1.454, 4.53], [11.08, 10.761, 13.507], [6.135, 13.034, 4.235], [14.299, 1.422, 11.998], [0.857, 13.597, 10.168], [11.427, 14.662, 12.392], [11.625, 8.763, 9.534], [9.69, 9.733, 0.549], [10.574, 1.864, 14.173], [0.888, 5.382, 7.954], [13.369, 0.697, 1.908], [10.681, 8.942, 4.69], [0.486, 6.206, 11.973], [13.097, 12.089, 3.134], [5.981, 3.421, 4.621], [6.916, 2.207, 8.421], [4.674, 1.225, 3.307], [13.844, 2.205, 7.84], [11.77, 4.871, 6.836], [11.297, 6.545, 12.703], [3.058, 1.898, 6.926], [8.296, 14.498, 8.487], [13.396, 11.346, 6.996], [1.036, 9.423, 1.273], [1.033, 8.823, 5.995], [7.539, 5.703, 11.335], [12.926, 7.436, 3.817], [0.575, 11.738, 3.965], [12.274, 15.094, 8.06], [2.993, 11.866, 13.224], [10.713, 2.687, 10.492], [3.951, 10.962, 9.17], [4.858, 8.721, 1.705], [4.664, 9.655, 5.919], [8.654, 14.391, 13.357], [11.26, 4.866, 1.049], [13.961, 7.41, 6.859], [7.908, 8.347, 7.892], [4.189, 4.949, 1.149], [1.453, 2.591, 10.81], [0.584, 14.395, 12.929], [3.273, 5.817, 12.0], [8.098, 11.012, 4.179], [0.21, 8.834, 10.86], [13.055, 3.488, 14.508], [7.94, 2.665, 10.943], [7.416, 2.547, 0.446], [4.036, 8.389, 10.67], [6.104, 8.684, 14.119], [5.312, 14.796, 13.55], [13.746, 12.703, 0.511], [12.382, 7.436, 1.009], [12.574, 12.328, 11.194], [7.99, 6.44, 2.146], [3.409, 3.993, 8.711], [3.645, 11.206, 1.443], [2.713, 14.486, 1.622]]}}, "run_times": ["melt and quench on a learned NEP in LAMMPS, and an anneal on PET-MAD-S 1.6, 6 runs (100 atoms): 943 to 1,014 s each on 4 vCPUs (AMD EPYC).", "r²SCAN+rVV10 relaxation in VASP, 6 runs (100 atoms): 1,071 to 3,111 s each on 16 vCPUs (AMD EPYC).", "a step, with no result, 4 runs: 129 to 167 s each on 16 vCPUs (AMD EPYC).", "r²SCAN+rVV10 elastic constants in VASP, 5 runs (100 atoms): 1,019 to 1,918 s each on 16 vCPUs (AMD EPYC, Intel Xeon).", "HSE06 levels in VASP, 4 runs (100 atoms): 192 to 272 s each on 16 vCPUs (AMD EPYC, Intel Xeon).", "r²SCAN optical spectrum in VASP, 4 runs (100 atoms): 651 to 811 s each on 16 vCPUs (AMD EPYC).", "r²SCAN+rVV10 elastic constants in VASP, with no result: 274 s on 16 vCPUs (AMD EPYC)."]}